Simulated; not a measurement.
{"formula": "BaPdF5", "space_group": "C2/c", "property": "infrared spectrum", "method": {"name": "r²SCAN, from the harmonic vibrations at Γ and the Born charges, with those charges from Berry phases, and with the electronic permittivity in HSE06", "program": "dft", "known_error": "In our tests of r²SCAN on 200 measured infrared and Raman lines of 41 crystals, half of the frequencies were within 1.6% and nine in ten within 7%, soft ones worst, but no intensity was compared with a measurement; none of those tests was on a magnet."}, "notes": ["In our tests HSE06's electronic permittivity was 5% below the measured one in MnO, and 7 to 25% below PBEsol+U's in four oxides.", "By symmetry, the optical modes are 8Ag + 10Bg, seen in Raman spectra alone; and 10Au + 11Bu, seen in infrared spectra alone.", "Only a few kinds of bond are examined in naming a mode's motion, so it may also stretch others.", "The lines are at their harmonic, transverse frequencies. Stability away from Γ wasn't calculated. Intensities are areas, averaged over directions and for a mole of the formula as it's written. A relative one has the largest as 100, and is null where symmetry forbids the line. Brackets give the direction of the field that is absorbed. Only the main shares of the kinetic energy are given.", "The remaining notes are on the crystal's structure and ground state.", "r²SCAN can choose the wrong magnetic order, or give one to a crystal that really has none."], "caution": "The crystal's structure or ground state is in some doubt; see the notes after the results.", "values": {"infrared_active_lines": 21, "strongest_line_cm-1": 331, "its_intensity_km_per_mol": 508, "total_intensity_km_per_mol": 1720, "highest_polar_longitudinal_frequency_cm-1": 609, "lines": [{"frequency_cm-1": 33, "symmetry": "Bg", "relative_intensity": null, "raman_active": true, "kinetic_energy": "Ba 71%, F 29%"}, {"frequency_cm-1": 78, "symmetry": "Ag", "relative_intensity": null, "raman_active": true, "kinetic_energy": "Ba 94%"}, {"frequency_cm-1": 85, "symmetry": "Bu (⊥ b)", "relative_intensity": 2, "raman_active": false, "kinetic_energy": "Pd 53%, F 41%"}, {"frequency_cm-1": 90, "symmetry": "Bu (⊥ b)", "relative_intensity": 13, "raman_active": false, "kinetic_energy": "Ba 57%, Pd 24%, F 18%"}, {"frequency_cm-1": 92, "symmetry": "Au (∥ b)", "relative_intensity": 0, "raman_active": false, "kinetic_energy": "Pd 59%, F 41%"}, {"frequency_cm-1": 96, "symmetry": "Bg", "relative_intensity": null, "raman_active": true, "kinetic_energy": "Ba 71%, F 29%"}, {"frequency_cm-1": 107, "symmetry": "Bu (⊥ b)", "relative_intensity": 11, "raman_active": false, "kinetic_energy": "Ba 51%, Pd 27%, F 22%"}, {"frequency_cm-1": 115, "symmetry": "Au (∥ b)", "relative_intensity": 19, "raman_active": false, "kinetic_energy": "Ba 58%, Pd 22%, F 20%"}, {"frequency_cm-1": 123, "symmetry": "Ag", "relative_intensity": null, "raman_active": true, "kinetic_energy": "F 97%"}, {"frequency_cm-1": 143, "symmetry": "Bg", "relative_intensity": null, "raman_active": true, "kinetic_energy": "F 98%"}, {"frequency_cm-1": 147, "symmetry": "Au (∥ b)", "relative_intensity": 0, "raman_active": false, "kinetic_energy": "Pd 53%, F 46%"}, {"frequency_cm-1": 154, "symmetry": "Ag", "relative_intensity": null, "raman_active": true, "kinetic_energy": "F 100%"}, {"frequency_cm-1": 159, "symmetry": "Bg", "relative_intensity": null, "raman_active": true, "kinetic_energy": "Ba 50%, F 50%"}, {"frequency_cm-1": 182, "symmetry": "Bg", "relative_intensity": null, "raman_active": true, "kinetic_energy": "F 99%", "motion": "stretches Pd–F"}, {"frequency_cm-1": 189, "symmetry": "Bu (⊥ b)", "relative_intensity": 0, "raman_active": false, "kinetic_energy": "F 94%"}, {"frequency_cm-1": 203, "symmetry": "Au (∥ b)", "relative_intensity": 0, "raman_active": false, "kinetic_energy": "F 85%"}, {"frequency_cm-1": 216, "symmetry": "Ag", "relative_intensity": null, "raman_active": true, "kinetic_energy": "F 100%"}, {"frequency_cm-1": 228, "symmetry": "Au (∥ b)", "relative_intensity": 2, "raman_active": false, "kinetic_energy": "F 93%"}, {"frequency_cm-1": 235, "symmetry": "Ag", "relative_intensity": null, "raman_active": true, "kinetic_energy": "F 98%"}, {"frequency_cm-1": 238, "symmetry": "Bg", "relative_intensity": null, "raman_active": true, "kinetic_energy": "F 99%"}, {"frequency_cm-1": 238, "symmetry": "Bu (⊥ b)", "relative_intensity": 6, "raman_active": false, "kinetic_energy": "F 85%"}, {"frequency_cm-1": 238, "symmetry": "Au (∥ b)", "relative_intensity": 1, "raman_active": false, "kinetic_energy": "F 80%, Pd 19%"}, {"frequency_cm-1": 242, "symmetry": "Bu (⊥ b)", "relative_intensity": 7, "raman_active": false, "kinetic_energy": "F 83%, Pd 16%"}, {"frequency_cm-1": 248, "symmetry": "Bg", "relative_intensity": null, "raman_active": true, "kinetic_energy": "F 100%"}, {"frequency_cm-1": 256, "symmetry": "Bg", "relative_intensity": null, "raman_active": true, "kinetic_energy": "F 97%", "motion": "stretches Pd–F"}, {"frequency_cm-1": 260, "symmetry": "Ag", "relative_intensity": null, "raman_active": true, "kinetic_energy": "F 99%"}, {"frequency_cm-1": 269, "symmetry": "Bu (⊥ b)", "relative_intensity": 21, "raman_active": false, "kinetic_energy": "F 84%"}, {"frequency_cm-1": 282, "symmetry": "Au (∥ b)", "relative_intensity": 8, "raman_active": false, "kinetic_energy": "F 85%"}, {"frequency_cm-1": 295, "symmetry": "Bu (⊥ b)", "relative_intensity": 9, "raman_active": false, "kinetic_energy": "F 86%"}, {"frequency_cm-1": 309, "symmetry": "Au (∥ b)", "relative_intensity": 0, "raman_active": false, "kinetic_energy": "F 78%, Pd 22%"}, {"frequency_cm-1": 331, "symmetry": "Bu (⊥ b)", "relative_intensity": 100, "raman_active": false, "kinetic_energy": "F 88%", "motion": "stretches Pd–F"}, {"frequency_cm-1": 452, "symmetry": "Ag", "relative_intensity": null, "raman_active": true, "kinetic_energy": "F 100%", "motion": "stretches Pd–F"}, {"frequency_cm-1": 458, "symmetry": "Bg", "relative_intensity": null, "raman_active": true, "kinetic_energy": "F 100%", "motion": "stretches Pd–F"}, {"frequency_cm-1": 518, "symmetry": "Bg", "relative_intensity": null, "raman_active": true, "kinetic_energy": "F 100%", "motion": "stretches Pd–F"}, {"frequency_cm-1": 534, "symmetry": "Ag", "relative_intensity": null, "raman_active": true, "kinetic_energy": "F 100%", "motion": "stretches Pd–F"}, {"frequency_cm-1": 536, "symmetry": "Au (∥ b)", "relative_intensity": 67, "raman_active": false, "kinetic_energy": "F 70%, Pd 30%", "motion": "stretches Pd–F"}, {"frequency_cm-1": 537, "symmetry": "Bu (⊥ b)", "relative_intensity": 22, "raman_active": false, "kinetic_energy": "F 71%, Pd 29%", "motion": "stretches Pd–F"}, {"frequency_cm-1": 559, "symmetry": "Bu (⊥ b)", "relative_intensity": 45, "raman_active": false, "kinetic_energy": "F 72%, Pd 28%", "motion": "stretches Pd–F"}, {"frequency_cm-1": 576, "symmetry": "Au (∥ b)", "relative_intensity": 4, "raman_active": false, "kinetic_energy": "F 73%, Pd 27%", "motion": "stretches Pd–F"}]}, "structure": {"cell": {"a": 8.853, "b": 5.747, "c": 8.896, "beta": 114.31}, "sites": [["Ba", "4e", 0, 0.4901, 0.25], ["Pd", "4a", 0, 0, 0], ["F", "4e", 0, 0.9824, 0.25], ["F", "8f", 0.1242, 0.2919, 0.5508], ["F", "8f", 0.1924, 0.194, 0.1148]], "relaxed_in": "r²SCAN", "starting_structure": "a calculated one from the Alexandria database"}, "ground_state": {"method": "r²SCAN", "program": "dft", "energy_above_hull_meV_per_atom": 15, "magnetic_order": "antiferromagnetic"}, "notes_on_the_results": {"notes": ["The Born charges, as means over directions and each element's atoms, are 2.72 for Ba, 2.94 for Pd and −1.13 for F. A line's dipole needn't follow from the mean Born charges, since their principal values run from 2.39 to 3.53 for Pd and from −3.01 to −0.51 for F.", "The remaining notes are on the crystal's structure and ground state.", "Another structure of this formula, one built by analogy with a form of HgPdF₅, in space group P-1, lies 13 meV per atom below the crystal.", "Without a U, the gap in r²SCAN of a compound with moments on an open d shell can be several times too narrow."]}, "run_times": {"this_property": ["r²SCAN finite-difference Γ-point phonons with their ground state (14 atoms, 120 k-points, spin-polarised): 11 min on 16 vCPUs (Intel Xeon).", "r²SCAN single point with Berry-phase polarisation, 22 runs (14 atoms, 7×7×7 k-mesh, spin-polarised): 27 to 70 s each on 16 vCPUs, summing to 17 min.", "HSE06 single point (14 atoms, 48 k-points, spin-polarised): 63 s on 16 vCPUs (Intel Xeon).", "HSE06 DFPT permittivity and Born charges with their ground state (14 atoms, 48 k-points, further k-points of its own for the field's response, spin-polarised): 66 min on 32 vCPUs (Intel Xeon).", "Together these used 43 vCPU-hours."]}}